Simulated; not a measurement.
{"formula": "Hf3ZrN", "space_group": "Pm-3m", "property": "electric field gradients and quadrupole couplings", "method": {"name": "r²SCAN", "program": "dft", "known_error": "In our tests on 74 crystals, 83 quadrupole couplings of various elements lay typically 10% from the measured ones, and within 25% four times in five, though small ones can be far off."}, "notes": ["The gradients are for atoms at rest. Vzz is the tensor's principal value of largest size. A coupling is the size of eQVzz/h, for the isotope's tabulated quadrupole moment Q (Stone, IAEA, INDC(NDS)-0833, 2021).", "Spin–orbit coupling is left out, which can move the gradients at and beside Hf. In our tests it moved some heavy elements' by next to nothing, and Bi's in Bi₂Se₃ by over half."], "caution": "The crystal's structure or ground state is in some doubt; see the notes after the results.", "values": {"sites": {"Hf": {"Vzz_1e21_V_per_m2": -28.9, "asymmetry": 0.0, "Vzz_axis": "along ⟨100⟩ (towards a neighbouring N)", "isotope": "177Hf", "quadrupole_coupling_size_MHz": 2356, "highest_NQR_line_MHz": 505}, "Zr": {"Vzz_1e21_V_per_m2": 0.0}, "N": {"Vzz_1e21_V_per_m2": 0.0}}}, "structure": {"cell": {"a": 4.508}, "sites": [["Hf", "3c", 0, 0.5, 0.5], ["Zr", "1a", 0, 0, 0], ["N", "1b", 0.5, 0.5, 0.5]], "relaxed_in": "r²SCAN", "starting_structure": "a calculated one from the Alexandria database"}, "ground_state": {"method": "r²SCAN", "program": "dft", "energy_above_hull_meV_per_atom": 83, "magnetic_order": "none"}, "notes_on_the_results": {"notes": ["Among the atoms of Hf, Vzz lies along 3 different directions.", "The remaining notes are on the crystal's structure and ground state.", "Another structure of this formula, one from Alexandria in space group Cm, lies 45 meV per atom below the crystal."]}, "run_times": {"this_property": ["r²SCAN single point with electric field gradients, 2 runs (5 atoms): 12 s (2,048 k-points) and 21 s (4,394 k-points) on 4 vCPUs (AMD EPYC)."]}}